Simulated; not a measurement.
{"formula": "EuC2", "space_group": "I4/mmm", "property": "optical response and colour of a metal", "method": {"name": "r²SCAN", "program": "dft", "known_error": "In our tests on 21 metals, its reflectance near 633 nm missed the measured one by 4 percentage points in the median, but by 19 to 28 in copper, TiN and AuAl₂, and in an earlier test by 38 in VN."}, "notes": ["The spectrum is that of independent particles, without local fields or spin–orbit coupling. The free electrons' damping isn't calculated, but taken as 0.1 eV. The transitions between bands are smeared by 0.1 eV, and their lifetimes, which would smooth peaks and dips, are left out.", "A reflectance is a flat surface's at normal incidence, and the colour is that of its mirror reflection in daylight. They and ε are means over polarisations. The film is free-standing and has that mean ε, and the sunlight is AM1.5G. The sphere is far smaller than the wavelength, and a value for a range is a mean over photon energy. The dip is the lowest clear local minimum from 390 to 750 nm, and its place is only rough.", "These are the figures of the magnetic order that is given, and can change much with that order. The plasma energy and colour can be far off if the moments are false. r²SCAN misplaces the f levels of Eu, so the transitions from or to them are unreliable.", "The lowest plasmon is taken as the first energy at which ε₁ rises through zero with an ε₂ under 2, or under 5 if that zero is sharp. The strongest peak of energy loss can lie far higher. Over 8 eV ε₁ often grazes zero, so the plasmon can be many eV wide, and another zero could have counted. Its energy hasn't been tested against measurement.", "The remaining notes are on the crystal's structure and ground state.", "r²SCAN puts Eu's filled 4f levels too high, which narrows the gap of a compound of divalent Eu or closes it, and its volume can be 5% too small. It also binds trivalent Eu too weakly, by about 0.6 eV for each Eu atom beyond its usual error, in our test against measurement.", "r²SCAN can choose the wrong magnetic order in a metal."], "values": {"unscreened_plasma_energy_of_free_electrons_eV": 1.36, "least_unscreened_plasma_energy_over_polarisations_eV": 1.09, "polarisation_of_plasmon_and_onset": "across c", "lowest_plasmon_eV": 12.05, "interband_onset_eV": null, "reflectance_percent": {"450 nm": 8, "550 nm": 11, "633 nm": 22, "650 nm": 24}, "permittivity_at_633_nm": {"ε1": 0.12, "ε2": 2.6}, "dip_in_reflectance": {"wavelength_nm": 470, "reflectance_percent": 8}, "interband_ε2": {"0.5 eV": 24, "0.75 eV": 30, "1 eV": 14, "1.25 eV": 7.6, "1.5 eV": 4.9, "2 eV": 2.5, "3 eV": 1.3, "5 eV": 2.8}, "colour_CIELAB": {"L*": 42, "a*": 14, "b*": 14, "C*": 20}, "sunlight_absorbed_by_an_opaque_piece_percent": 67, "daylight_through_a_10_nm_film_percent": 81, "width_of_hyperbolic_range_eV": 0.0, "absorption_of_a_small_sphere_in_water_um2_per_um3": {"400 to 700 nm": 17, "700 to 1350 nm": 21}, "mean_interband_ε2_from_800_to_2500_nm": 16}, "structure": {"cell": {"a": 3.918, "c": 6.536}, "sites": [["Eu", "2a", 0, 0, 0], ["C", "4e", 0, 0, 0.4032]], "relaxed_in": "r²SCAN", "starting_structure": "a calculated one from the Materials Project"}, "ground_state": {"method": "r²SCAN", "program": "dft", "energy_above_hull_meV_per_atom": 37, "magnetic_order": "antiferromagnetic"}, "notes_on_the_results": {"notes": ["The free electrons' plasma energy is 1.36 eV (1.5 across c and 1.1 along c). The plasmon is given for light polarised across c, where the crystal conducts best. That polarisation's ε₁ first rises through zero at 0.41 eV, but with an ε₂ of 22 that is too damped to count as a plasmon. The lowest zero that is sharp, or has little loss, is the plasmon at 12.05 eV.", "For light polarised across c, the ε₂ of the transitions between bands is already over 1 at 0.3 eV, the lowest energy that is looked at, so no onset is given. But it falls under 1 higher up. Counting only energies below 5 eV, it stays there longest from 3.37 eV, and that stretch ends at 3.63 eV. A clear window, in which it stays under 1 just above the plasmon, is looked for only where the plasmon lies under 5 eV.", "At 633 nm, by axis, ε is 0.31 + 2.5i across c and −0.25 + 3.0i along c. Depending on the polarisation, it reflects 19% across c and 26% along c, a contrast of 7 points.", "Between 0.5 and 5 eV, a small sphere of it in water absorbs with its most prominent peak at 1.66 eV, where its cross-section for each volume is 33 μm² per μm³ and ε is −2.1 + 4.7i for the polarisation that absorbs most. The sphere's plasmon needs ε₁ near −3.5 and a small ε₂.", "From 1.87 eV to 2.00 eV, ε₁ is negative for one polarisation and positive for another, and that is the widest of several such stretches. But to count as hyperbolic it has to be larger in size than ε₂ in both, and no such range is 0.05 eV wide. Within that stretch it comes nearest at 1.95 eV, where ε is 0.28 + 2.5i across c and −0.30 + 3.0i along c."]}, "run_times": {"this_property": ["r²SCAN single point with independent-particle optics (12 atoms, 1,152 k-points, 108 empty bands, spin-polarised): 29 min on 16 vCPUs (AMD EPYC)."]}}